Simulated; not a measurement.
{"formula": "PbC4O4", "space_group": "I4_1/amd", "property": "relaxed structure and formation energy", "method": {"name": "r²SCAN", "program": "dft", "known_error": "On oxides and halides in our tests, it missed measured formation enthalpies by 0.07 eV per atom and volumes by 1% on average. Its competing phases and elements may have used any of our builds. Put on one zero, their energies agreed within 0.13 meV per atom in nine of ten, but about one magnetic run in fifty ended in another state."}, "notes": ["A learned potential took the relaxation's first steps, and DFT finished it. No distortion of lower symmetry was looked for, except any that an order of spins or orbitals brings, so the crystal may be unstable against one.", "The values with spin–orbit coupling rest on a further run, with no atom moved. All the others leave it out. In our tests on four compounds of Pb, formation energies lay 0.12 eV per atom below measured enthalpies on average without the coupling, and 0.03 below with it.", "The hull is built from a list of measured and predicted phases of these elements, in the same method. Most of those were relaxed by a learned potential and then loosely by DFT, which in a few left the potential's cell as it was.", "Without spin–orbit coupling, which lowers free atoms of Tl, Pb, Bi and Po, the cohesive energy is too high.", "A label such as C1 counts that element's sites, in the structure's order.", "The formation energy is relative to fcc Pb, graphite and O₂ molecules.", "Our list of phases has no other structure of this formula, so none was compared.", "The gap in r²SCAN is typically 20 to 30% too narrow, by our tests."], "structure": {"origin_choice": 2, "cell": {"a": 7.362, "c": 10.344}, "sites": [["Pb", "4a", 0, 0.75, 0.125], ["C", "8e", 0, 0.25, 0.1769], ["C", "8e", 0, 0.25, 0.3166], ["O", "16h", 0, 0.0998, 0.1189]], "relaxed_in": "r²SCAN", "before_relaxation": {"source": "a calculated one from the Materials Project", "space_group": "I4_1/amd", "origin_choice": 2, "cell": {"a": 7.473, "c": 10.343}, "sites": [["Pb", "4a", 0, 0.75, 0.125], ["C", "8e", 0, 0.25, 0.1758], ["C", "8e", 0, 0.25, 0.3161], ["O", "16h", 0, 0.1007, 0.1164]]}}, "values": {"formation_energy_eV_per_atom": -0.691, "energy_above_hull_meV_per_atom": 366, "cohesive_energy_eV_per_atom": 5.65, "band_gap_eV": 3.38, "gap_is_direct": false, "least_direct_gap_eV": 3.81, "density_g_per_cm3": 3.78, "volume_Å3_per_atom": 15.58, "magnetic_order": "none", "formation_energy_with_spin_orbit_eV_per_atom": -0.649, "band_gap_with_spin_orbit_eV": 3.32, "least_direct_gap_with_spin_orbit_eV": 3.7, "dimensions_of_bonding": 3, "is_polar": false, "nearest_neighbours_Å": {"C–C": 1.21, "C–O": 1.26, "Pb–O": 2.58}, "neighbours": {"Pb": "8 O (4 at 2.58 and 4 at 2.75 Å)", "C1": "2 O at 1.26 Å (123° apart) and 1 C at 1.44 Å", "C2": "2 C at 1.21 and 1.44 Å (180° apart)", "O": "1 C at 1.26 Å and 2 Pb at 2.58 and 2.75 Å"}, "lowest_mixture_of_other_formulas": [{"formula": "PbCO3", "space_group": "Pnma", "share_of_atoms": 0.556, "formation_energy_eV_per_atom": -1.494, "structure_is_from": "the Materials Project"}, {"formula": "C", "share_of_atoms": 0.278}, {"formula": "CO2", "space_group": "Pa-3", "share_of_atoms": 0.167, "formation_energy_eV_per_atom": -1.365, "structure_is_from": "the Materials Project"}], "energy_above_that_mixture_meV_per_atom": 366}, "notes_on_the_results": {"notes": ["Through its 8 O, Pb shares edges with 4 Pb. That count leaves out C.", "The relaxed crystal is itself among the listed phases, one from the Materials Project, and the Materials Project or the COD lists a sample in its space group.", "No moments survive from a start with parallel spins.", "The band gap is indirect, from a point near k = (0.41, 0.41, 0.02) to the zone-boundary point k = (0, 0, 1). The least direct gap lies at a point near k = (0.54, 0.07, 0). Here k is in the reciprocal axes of the conventional cell."]}, "run_times": {"relaxation_and_ground_state": ["r²SCAN single point, 2 runs (18 atoms, 3×3×3 k-mesh): 6 s and 10 s (spin-polarised) on 4 vCPUs (AMD EPYC).", "r²SCAN relaxation (18 atoms, 3×3×3 k-mesh, 7 steps): 13 s on 4 vCPUs (AMD EPYC).", "r²SCAN relaxation (18 atoms, 5×5×5 k-mesh, 2 steps): 6 s on 16 vCPUs (AMD EPYC).", "r²SCAN single point with band energies, 3 runs (18 atoms, 3×3×3 k-mesh): from 12 s (bands at 39 k-points) to 14 s (bands at 35 k-points) on 4 vCPUs (AMD EPYC), summing to 39 s.", "r²SCAN+SOC single point with band energies (18 atoms, 3×3×3 k-mesh, bands at 12 k-points): 9 s on 16 vCPUs (AMD EPYC).", "Together these used 8.5 vCPU-minutes."]}}